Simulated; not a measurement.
{"formula": "C10H16Cl4N6Pd", "space_group": "P-1", "property": "orbital make-up of the electronic states", "method": {"name": "r²SCAN+rVV10, with Löwdin's projections of the states", "program": "our DFT code", "known_error": "In our tests on 61 crystals, our DFT code and VASP agreed within 0.05 eV on a centre and 1 point on a share nine times in ten, but another choice of orbitals often changes a share by 10 to 60% of itself, and typically moves a centre by 0.1 eV, or by 0.3 for an early metal's d and 0.7 for a metal's p."}, "notes": ["Our DFT code projects the states on free atoms' orbitals, made orthogonal by Löwdin's method, and our own script averages over energy, so counts and shares are approximate.", "A shell's centre is the mean energy of the middle 80% of its filled states, over all its element's atoms, and its marks are the means around their 10% and 90% points. Its count includes its share of the bonds, so a formally empty shell has one too.", "What a shell has below the lowest energy that is counted, as in the 2s bands of N, O and F, is left out, so its count can be short.", "Energies are from the valence-band top, and states are counted down to −12 eV. A shell may have gaps between its marks, so its centre is a mean and needn't be a level. Weight in a distant band can pull a mark far out, and the centre too.", "The shares of the highest filled and the lowest empty state are means over any states that are degenerate with them. Those within 0.3 eV can differ, since a flatter band nearby can outweigh that state.", "The rest of the states lies in shells that aren't named, such as most elements' outer s, or in no orbital, as between the atoms. Most metals' empty p shells aren't projected on, so their neighbours' counts and shares take in part of that weight."], "caution": "The crystal's structure or ground state is in some doubt; see the notes after the results.", "values": {"filled_shells": {"Pd 4d": {"electrons_per_atom": 8.8, "centre_eV": -1.97, "lower_mark_eV": -4.6, "upper_mark_eV": -0.7}, "C 2p": {"electrons_per_atom": 2.5, "centre_eV": -5.39, "lower_mark_eV": -8.8, "upper_mark_eV": -1.3}, "N 2p": {"electrons_per_atom": 3.6, "centre_eV": -6.01, "lower_mark_eV": -9.6, "upper_mark_eV": -1.4}, "H 1s": {"electrons_per_atom": 0.5, "centre_eV": -7.12, "lower_mark_eV": -9.6, "upper_mark_eV": -4.5}, "Cl 3p": {"electrons_per_atom": 5.5, "centre_eV": -2.67, "lower_mark_eV": -4.6, "upper_mark_eV": -1.1}}, "shares_within_0.3_eV_of_the_valence_band_top_percent": {"C 2p": 60, "N 2p": 36, "Cl 3p": 2, "Pd 4d": 1, "the rest": 2}, "shares_within_0.3_eV_of_the_conduction_band_bottom_percent": {"Cl 3p": 46, "Pd 4d": 45, "H 1s": 1, "N 2p": 1, "the rest": 6}, "shares_of_the_highest_filled_state_percent": {"C 2p": 49, "N 2p": 45, "Cl 3p": 3, "Pd 4d": 2, "the rest": 1}, "shares_of_the_lowest_empty_state_percent": {"Pd 4d": 46, "Cl 3p": 44, "H 1s": 1, "N 2p": 1, "the rest": 7}}, "structure": {"cell": {"a": 6.794, "b": 7.839, "c": 7.812, "alpha": 101.6, "beta": 104.5, "gamma": 92.65}, "sites": [["Pd", "1a", 0, 0, 0], ["C", "2i", 0.2472, 0.2912, 0.4994], ["C", "2i", 0.2551, 0.4384, 0.6338], ["C", "2i", 0.3923, 0.7197, 0.3986], ["C", "2i", 0.4208, 0.2113, 0.4791], ["C", "2i", 0.4447, 0.5088, 0.7521], ["N", "2i", 0.2123, 0.7811, 0.4042], ["N", "2i", 0.3885, 0.5756, 0.2664], ["N", "2i", 0.474, 0.6531, 0.8835], ["H", "2i", 0.0937, 0.7565, 0.2912], ["H", "2i", 0.101, 0.2363, 0.4058], ["H", "2i", 0.1209, 0.5023, 0.6489], ["H", "2i", 0.2114, 0.8872, 0.5018], ["H", "2i", 0.2503, 0.5202, 0.1821], ["H", "2i", 0.3569, 0.7273, 0.8882], ["H", "2i", 0.3842, 0.2895, 0.0468], ["H", "2i", 0.4149, 0.0988, 0.3713], ["Cl", "2i", 0.0093, 0.7006, 0.9582], ["Cl", "2i", 0.2153, 0.0157, 0.8149]], "relaxed_in": "r²SCAN+rVV10", "starting_structure": "a measured one from the Crystallography Open Database"}, "ground_state": {"method": "r²SCAN+rVV10", "program": "our DFT code", "energy_above_hull_meV_per_atom": 160, "magnetic_order": "none"}, "notes_on_the_results": {"notes": ["The remaining notes are on the crystal's structure and ground state.", "In our tests on crystals of molecules, so narrow a gap in r²SCAN+rVV10 was typically 25 to 40% narrower than HSE06's."]}, "run_times": {"this_property": ["Our DFT code, r²SCAN+rVV10 single point with density of states (37 atoms, 4×4×4 k-mesh, 576-point k-mesh for the density of states): 81 s on 16 vCPUs (AMD EPYC)."]}}